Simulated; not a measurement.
{"formula": "CaSc4Ni5", "space_group": "P4/mmm", "property": "optical response and colour of a metal", "method": {"name": "r²SCAN", "program": "dft", "known_error": "In our tests on 21 metals, its reflectance near 633 nm missed the measured one by 4 percentage points in the median, but by 19 to 28 in copper, TiN and AuAl₂, and in an earlier test by 38 in VN."}, "notes": ["The spectrum is that of independent particles, without local fields or spin–orbit coupling. The free electrons' damping isn't calculated, but taken as 0.1 eV. The transitions between bands are smeared by 0.1 eV, and their lifetimes, which would smooth peaks and dips, are left out.", "A reflectance is a flat surface's at normal incidence, and the colour is that of its mirror reflection in daylight. They and ε are means over polarisations. The film is free-standing and has that mean ε, and the sunlight is AM1.5G. The sphere is far smaller than the wavelength, and a value for a range is a mean over photon energy. The dip is the lowest clear local minimum from 390 to 750 nm, and its place is only rough.", "The lowest plasmon is taken as the first energy at which ε₁ rises through zero with an ε₂ under 2, or under 5 if that zero is sharp. The strongest peak of energy loss can lie far higher. Over 8 eV ε₁ often grazes zero, so the plasmon can be many eV wide, and another zero could have counted. Its energy hasn't been tested against measurement."], "values": {"unscreened_plasma_energy_of_free_electrons_eV": 5.07, "least_unscreened_plasma_energy_over_polarisations_eV": 3.63, "polarisation_of_plasmon_and_onset": "across c", "lowest_plasmon_eV": 12.81, "interband_onset_eV": null, "reflectance_percent": {"450 nm": 38, "550 nm": 36, "633 nm": 47, "650 nm": 50}, "permittivity_at_633_nm": {"ε1": -2.6, "ε2": 7.3}, "dip_in_reflectance": {"wavelength_nm": 490, "reflectance_percent": 35}, "interband_ε2": {"0.5 eV": 82, "0.75 eV": 33, "1 eV": 20, "1.25 eV": 12, "1.5 eV": 8.7, "2 eV": 7.0, "3 eV": 11, "5 eV": 9.6}, "plasmonic_quality_−ε1/ε2_at_633_nm": 0.35, "colour_CIELAB": {"L*": 68, "a*": 8, "b*": 0, "C*": 8}, "sunlight_absorbed_by_an_opaque_piece_percent": 39, "daylight_through_a_10_nm_film_percent": 48, "width_of_hyperbolic_range_eV": 0.0, "absorption_of_a_small_sphere_in_water_um2_per_um3": {"400 to 700 nm": 23, "700 to 1350 nm": 7.4}, "mean_interband_ε2_from_800_to_2500_nm": 25}, "structure": {"cell": {"a": 3.183, "c": 16.135}, "sites": [["Ca", "1a", 0, 0, 0], ["Sc", "2g", 0, 0, 0.2104], ["Sc", "2g", 0, 0, 0.404], ["Ni", "1d", 0.5, 0.5, 0.5], ["Ni", "2h", 0.5, 0.5, 0.1274], ["Ni", "2h", 0.5, 0.5, 0.3103]], "relaxed_in": "r²SCAN", "starting_structure": "a calculated one from the Alexandria database"}, "ground_state": {"method": "r²SCAN", "program": "dft", "energy_above_hull_meV_per_atom": 58, "magnetic_order": "none"}, "notes_on_the_results": {"notes": ["The free electrons' plasma energy is 5.07 eV (5.7 across c and 3.6 along c). The plasmon is given for light polarised across c, where the crystal conducts best. That polarisation's ε₁ first rises through zero at 2.20 eV, but with an ε₂ of 7.2 that is too damped to count as a plasmon. The lowest zero that is sharp, or has little loss, is the plasmon at 12.81 eV.", "Up to 8 eV, the mean ε₂ of the transitions between bands has a local peak of 12 at 3.7 eV. For light polarised across c, the ε₂ of the transitions between bands is already over 1 at 0.3 eV, the lowest energy that is looked at, so no onset is given. A clear window, in which it stays under 1 just above the plasmon, is looked for only where the plasmon lies under 5 eV.", "At 633 nm, depending on the polarisation, it reflects 48% across c and 44% along c, a contrast of 5 points by the unrounded values.", "Between 0.5 and 5 eV, a small sphere of it in water absorbs with its most prominent peak at 1.97 eV, where its cross-section for each volume is 28 μm² per μm³ and ε is −2.9 + 6.8i for the polarisation that absorbs most. By 5 eV that cross-section has risen further, to 55. The sphere's plasmon needs ε₁ near −3.5 and a small ε₂.", "From 4.45 eV to 4.65 eV, ε₁ is negative for one polarisation and positive for another, and that is the widest of several such stretches. But to count as hyperbolic it has to be larger in size than ε₂ in both, and no such range is 0.05 eV wide. Within that stretch it comes nearest at 4.56 eV, where ε is −0.84 + 9.8i across c and 0.74 + 9.5i along c."]}, "run_times": {"this_property": ["r²SCAN single point with independent-particle optics (10 atoms, 392 k-points, 176 bands, k·p interpolation between the k-points): 2.2 min on 4 vCPUs (AMD EPYC)."]}}